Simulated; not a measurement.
{"material": "amorphous Ge₃₀S₄₀Se₃₀", "family": "infrared chalcogenide glasses", "design": {"base": "Se", "second": "Ge", "second_percent": 30, "third": "S", "third_percent": 40, "fourth": null, "fourth_percent": 0}, "nominal_atomic_percent": {"Ge": 30.0, "S": 40.0, "Se": 30.0}, "method": "One cell of this glass, which learned potentials quenched from the melt and DFT then relaxed. One cell's values scatter about the glass's. The melts were cooled under a load, which was chosen to bring six trial glasses near their measured densities. So fast a quench leaves more disorder than a real glass has, and the composition may really crystallise or unmix. VASP then calculated the cells in r²SCAN+rVV10 at one k-point, without spin. A cell counts as relaxed if no force is over 0.15 eV/Å. A learned potential proposes how the ions follow a strain or a field, and directions in which it slides are pinned. That can leave one cell's modulus a fifth too high. The moduli are Voigt's averages, an upper bound. Neighbours are counted within 0.4 Å of the sum of their covalent radii but not across four-membered rings, and their means are over the atoms. The mean bond length averages each kind of bond's median. The formation energy is from the elements' crystals and molecules, whose runs had their own cutoff and k-meshes, with no correction. The electrons' responses are plain r²SCAN's. The spectrum is of independent electrons on a finer mesh, with the empty bands raised by HSE06's shift. Tauc's line is fitted where α is 100,000 to 400,000 per cm. The index is at 1550 nm, from that spectrum alone. The index leaves out the defects' absorption, below the Tauc gap or under 0.25 eV in r²SCAN. A nearly gapless cell's index can be a fifth from the others'.", "check_against_measurements": {"summary": "Against measurements on chalcogenide films and glasses, this method's mean error, and its root-mean-square error in a change, were: density 3% low and 4% (32 cases, and 1 with no value); Young's modulus 14% low and 20% (32 cases); index 7% high and 11% (18 cases); dielectric constant κ 4% high and 24% (8 cases, and 2 with no value); Tauc gap 22% low and 29% (27 cases). Over amorphous materials of all sorts, they were 1% high and 2% for 50 bond lengths, and 1% high and 13% for 53 coordination numbers. Between like materials the Tauc gap did no better than predicting no change. There were too few cases to judge dielectric constant κ. No formation energy or thermal conductivity was compared.", "properties": {"density": {"bar": "met", "least_change_taken_as_resolved": "10%"}, "Young's modulus": {"bar": "missed, with an error in a change of 20%, against a bar of 13% and 44% for predicting no change", "least_change_taken_as_resolved": "22%"}, "refractive index": {"bar": "missed, with an error in a change of 11%, against a bar of 3.5% and 22% for predicting no change", "least_change_taken_as_resolved": "13%"}, "mean bond length": {"bar": "missed, with an error in a change of 2.7% among films, against a bar of 2% and 22% for predicting no change", "least_change_taken_as_resolved": "4%"}, "mean coordination number": {"bar": "missed, with an error in a change of 13% (15% among films), against a bar of 10% and 69% for predicting no change", "least_change_taken_as_resolved": "17%"}}, "failed": {"Tauc gap, between like materials": "an error in a change of 29%, against a bar of 9% and 24% for predicting no change"}}, "atoms_in_the_cell": {"Ge": 30, "S": 40, "Se": 30}, "density_g_per_cm3": 3.436, "youngs_modulus_gpa": 19.003, "mean_coordination": 2.6, "mean_bond_length_angstrom": 2.289, "formation_energy_ev_per_atom": -0.245, "bulk_modulus_gpa": 13.888, "shear_modulus_gpa": 7.47, "failures": [], "structure_from_the_learned_potential": {"cubic_cell_side_angstrom": 14.088, "positions_angstrom": {"Ge": [[0.874, 8.035, 7.209], [1.439, 1.26, 3.719], [7.168, 10.97, 5.599], [13.166, 2.82, 4.344], [10.38, 9.894, 5.971], [13.085, 0.542, 7.252], [5.864, 3.717, 10.041], [9.67, 0.27, 13.746], [12.116, 11.942, 12.678], [8.199, 2.218, 2.619], [3.941, 9.66, 6.99], [3.494, 12.14, 12.64], [6.712, 3.946, 5.374], [9.031, 7.75, 13.86], [0.19, 4.368, 12.959], [7.451, 6.44, 11.06], [0.977, 10.494, 0.335], [13.968, 5.632, 2.22], [3.505, 8.775, 1.949], [7.114, 12.131, 12.482], [11.514, 6.14, 13.918], [11.761, 6.965, 7.628], [11.785, 0.608, 10.552], [8.324, 5.861, 7.893], [4.768, 1.842, 3.225], [8.636, 9.167, 3.004], [0.035, 6.215, 9.963], [0.258, 2.798, 9.81], [7.204, 0.445, 5.487], [5.268, 0.514, 10.899]], "S": [[8.311, 7.552, 9.326], [12.136, 2.758, 9.991], [10.89, 11.911, 5.66], [2.488, 8.891, 14.025], [3.614, 0.242, 12.311], [8.789, 0.514, 3.92], [6.458, 5.751, 6.692], [9.098, 9.652, 0.872], [4.761, 0.925, 8.747], [7.002, 7.57, 12.884], [13.016, 7.25, 1.029], [11.432, 9.118, 7.835], [9.572, 5.927, 0.934], [13.481, 1.164, 2.86], [5.342, 11.163, 13.458], [6.613, 12.923, 10.471], [5.329, 9.976, 8.71], [4.24, 2.917, 8.783], [6.219, 2.156, 1.585], [0.641, 6.364, 12.085], [2.192, 11.009, 7.46], [5.379, 5.808, 10.455], [8.243, 9.365, 6.617], [13.541, 6.562, 6.318], [8.816, 4.659, 11.303], [7.304, 2.297, 6.75], [7.562, 13.664, 14.027], [5.706, 8.919, 1.494], [13.338, 10.095, 13.058], [1.064, 4.62, 8.81], [11.92, 6.008, 9.636], [13.794, 13.163, 5.682], [12.073, 4.12, 13.19], [9.794, 0.858, 11.593], [5.055, 10.299, 5.17], [1.947, 12.474, 0.135], [2.942, 1.371, 2.074], [0.597, 8.27, 9.4], [1.228, 3.192, 4.832], [1.118, 2.653, 11.884]], "Se": [[10.639, 8.468, 4.033], [7.87, 11.372, 3.401], [8.674, 10.404, 11.809], [1.284, 4.212, 0.942], [3.12, 7.441, 6.711], [5.112, 14.01, 4.527], [6.258, 2.396, 11.914], [3.38, 6.557, 2.771], [4.485, 3.758, 4.611], [2.585, 10.519, 3.305], [8.373, 4.331, 3.736], [11.093, 12.701, 0.581], [2.555, 11.017, 10.772], [1.305, 6.712, 3.804], [13.492, 13.684, 11.852], [0.352, 10.325, 2.603], [6.77, 7.626, 2.969], [1.846, 13.613, 5.311], [4.079, 9.302, 10.393], [8.307, 3.784, 9.336], [1.012, 1.009, 8.49], [10.594, 11.348, 10.882], [10.121, 5.718, 6.429], [0.475, 10.188, 6.354], [9.856, 2.298, 0.937], [11.392, 13.513, 8.511], [11.892, 2.377, 6.277], [10.759, 7.656, 12.26], [7.475, 12.832, 7.057], [12.102, 4.681, 3.348]]}}, "structure_relaxed_by_dft": {"cubic_cell_side_angstrom": 14.124, "positions_angstrom": {"Ge": [[0.859, 8.075, 7.224], [1.462, 1.275, 3.751], [7.178, 10.989, 5.606], [13.2, 2.839, 4.359], [10.398, 9.929, 5.98], [13.15, 0.551, 7.268], [5.897, 3.73, 10.045], [9.699, 0.269, 13.769], [12.161, 11.976, 12.717], [8.237, 2.207, 2.627], [3.925, 9.706, 6.991], [3.508, 12.158, 12.683], [6.753, 3.925, 5.394], [9.048, 7.781, 13.904], [0.167, 4.374, 12.984], [7.483, 6.452, 11.092], [0.966, 10.531, 0.367], [14.018, 5.649, 2.216], [3.487, 8.794, 1.969], [7.133, 12.164, 12.494], [11.535, 6.15, 13.955], [11.789, 6.988, 7.645], [11.84, 0.601, 10.589], [8.365, 5.871, 7.905], [4.807, 1.842, 3.234], [8.634, 9.174, 3.013], [0.006, 6.225, 9.976], [0.246, 2.808, 9.837], [7.236, 0.421, 5.493], [5.276, 0.522, 10.923]], "S": [[8.338, 7.565, 9.336], [12.16, 2.768, 10.032], [10.94, 11.939, 5.681], [2.464, 8.907, 14.075], [3.647, 0.238, 12.37], [8.842, 0.509, 3.937], [6.472, 5.709, 6.735], [9.108, 9.691, 0.877], [4.767, 0.937, 8.764], [7.02, 7.592, 12.914], [13.056, 7.264, 1.014], [11.441, 9.145, 7.855], [9.591, 5.957, 0.951], [13.54, 1.173, 2.88], [5.366, 11.176, 13.475], [6.63, 12.959, 10.481], [5.316, 9.995, 8.733], [4.258, 2.922, 8.784], [6.26, 2.155, 1.589], [0.603, 6.376, 12.107], [2.166, 11.041, 7.486], [5.405, 5.829, 10.477], [8.253, 9.367, 6.609], [13.57, 6.578, 6.334], [8.85, 4.662, 11.323], [7.301, 2.263, 6.779], [7.587, 13.691, 14.048], [5.701, 8.957, 1.515], [13.363, 10.122, 13.107], [1.045, 4.627, 8.821], [11.925, 6.011, 9.654], [13.857, 13.217, 5.693], [12.079, 4.128, 13.207], [9.825, 0.86, 11.615], [5.058, 10.357, 5.172], [1.96, 12.504, 0.142], [2.965, 1.408, 2.09], [0.592, 8.279, 9.429], [1.22, 3.203, 4.881], [1.121, 2.665, 11.91]], "Se": [[10.66, 8.509, 4.029], [7.866, 11.382, 3.397], [8.71, 10.444, 11.846], [1.269, 4.216, 0.926], [3.111, 7.489, 6.729], [5.147, 14.026, 4.518], [6.26, 2.415, 11.934], [3.398, 6.584, 2.793], [4.53, 3.764, 4.612], [2.574, 10.535, 3.338], [8.421, 4.315, 3.763], [11.131, 12.75, 0.579], [2.568, 11.067, 10.804], [1.311, 6.718, 3.811], [13.546, 13.734, 11.915], [0.323, 10.41, 2.631], [6.788, 7.611, 2.927], [1.878, 13.657, 5.331], [4.059, 9.318, 10.402], [8.355, 3.786, 9.362], [1.024, 1.007, 8.536], [10.623, 11.411, 10.922], [10.149, 5.758, 6.424], [0.422, 10.23, 6.399], [9.887, 2.298, 0.939], [11.473, 13.529, 8.543], [11.928, 2.374, 6.298], [10.773, 7.684, 12.303], [7.518, 12.844, 7.061], [12.143, 4.706, 3.356]]}}, "run_times": ["melt and quench on a learned NEP in LAMMPS, and an anneal on PET-MAD-S 1.6, 6 runs (100 atoms): 1,277 to 2,229 s each on 4 vCPUs (AMD EPYC).", "r²SCAN+rVV10 relaxation in VASP, 6 runs (100 atoms): 348 to 1,333 s each on 16 vCPUs (AMD EPYC).", "r²SCAN response to a field in VASP, 4 runs (100 atoms): 1,234 to 1,861 s each on 16 vCPUs (AMD EPYC, Intel Xeon).", "r²SCAN+rVV10 force constants in VASP, 4 runs (100 atoms): 435 to 1,024 s each on 16 vCPUs (AMD EPYC).", "r²SCAN+rVV10 elastic constants in VASP, 6 runs (100 atoms): 1,081 to 1,855 s each on 16 vCPUs (AMD EPYC, Intel Xeon).", "HSE06 levels in VASP, 4 runs (100 atoms): 150 to 246 s each on 16 vCPUs (AMD EPYC, Intel Xeon).", "r²SCAN optical spectrum in VASP, 4 runs (100 atoms): 543 to 1,214 s each on 16 vCPUs (AMD EPYC)."]}